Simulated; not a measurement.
{"property": "core-level binding energies and their shifts (XPS)", "surface": "hydroxylated monoclinic ZrO₂(-111), with 4.5 bridging OH per nm²", "species": "Cl2 (chlorine), after a reaction on the surface. It is split into Cl (bonded to the surface's Zr) and ClHO (with OH from the slab, bonded to the surface's Zr). Within the adsorbate 1 Cl–Cl bond opened. Within the slab 2 Zr–O bonds opened.", "structure_from": "r²SCAN+rVV10 in our DFT code relaxed it, after a search with a learned potential. That search was for the whole adsorbate and met this product on the way, so other products may lie lower, and the barrier to it wasn't calculated. In that functional it lies at -0.97 eV from the clean slab and the free adsorbate.", "series": ["Core levels of the products of the adsorption of the halogens on hydroxylated monoclinic ZrO₂(-111), with 4.5 bridging OH per nm², changing the halogen", "Core levels of the products of the adsorption of chlorinating gases on hydroxylated monoclinic ZrO₂(-111), with 4.5 bridging OH per nm², changing the gas", "Core levels of the products of the adsorption of Cl2 on hydroxylated crystalline oxides, changing the oxide", "Core levels of the products of the adsorption of Cl2 on monoclinic ZrO₂(-111), changing how the surface is ended"], "slab": "The slab was cut from the bulk crystal, with 3 trilayers, of which the lowest is held. Water was split on it, at places that were sought with the learned potential PET-MAD and ranked in r²SCAN+rVV10. Its back has the same ending, which is held too. Here its cell has 12 H, 78 O, 36 Zr and 2 Cl in all, on 1.33 nm², which makes 0.75 of the added species per nm². Every OH bridges two Zr, whereas half of those on the like face of HfO₂ are terminal, so the two differ in their sites as well as their cation.", "definition": "A binding energy is the energy that takes one electron out of that atom's core shell, with the other electrons relaxed and the nuclei held, as in the main line of an X-ray photoelectron spectrum (XPS). It counts from the clean face's vacuum level, with the substrate's own lines held where they are on the clean face, as spectra are aligned in practice. A measured spectrum counts from the sample's Fermi level, and so lies several eV lower, so it's the distances between the lines here, the substrate's included, that compare with one. A shift is this line less the other, so that a positive one is a higher binding energy. Its initial-state part is the change in the depth of the shell's Kohn–Sham level without a hole, and its final-state part is the rest, which is negative where the hole is better screened. Satellites, multiplets and vibrations are left out.", "method": "Plane-wave PAW DFT in VASP 6.6.1, in r²SCAN, HSE06 and PBEsol, all on that one structure, with a cutoff of 450 eV, real-space projectors, Gaussian smearing of 0.05 eV, the Γ point, and the Coulomb kernel cut off across the vacuum. The PAW files are H, O, Zr_sv and Cl_GW. Each energy is the difference of two self-consistent total energies, with and without the hole (ΔSCF). The hole is spherical and has no spin, and the rest of the core is frozen. The runs have no spin. The electron leaves the slab. Our own classical correction turns the thin slab, with a hole in every cell, into a thick solid with one hole. It treats the hole as a charge in a layered dielectric (after Komsa and Pasquarello, Phys. Rev. Lett. 110, 095505, 2013), whose permittivity is the slab's own answer to a field in r²SCAN. With a hole the bands' fillings are held, with few or no empty bands, so VASP's warnings of too few bands and of their order are expected. The energy is minimised until a step gains under 3 meV, or for at most 16 steps (twice, if those still gain over 30), in PBEsol from the ground state's orbitals, and then in each other functional from the last one's. That aims at the state which grows out of the ground state, though where the hole pulls an empty level down, electrons can drift into it. Charges are Bader's, from critic2, and count the hole's own. They're only a rough guide to a shift, since a hole makes its atom's basin swell, and the border between two atoms of one element moves easily. So a species' gain of Bader electrons overstates what the hole draws from the slab, most of all where its atom is bonded to the surface. A bond here is a distance within about 0.4 Å of the sum of two covalent radii.", "scale": "The calculation gives only differences, so each functional is made to match one measured line of each element, which no shift depends on: Cl 2p3/2 at 207.39 eV in HCl gas (as given by Beach, 1985); Zr 3d5/2 at 178.8 eV from the Fermi level in zirconium (as given by the X-Ray Data Booklet), with HSE06 made to match r²SCAN on ZrCl4 gas instead; O 1s at 539.9 eV in H2O gas (as given by Ozaki et al., 2016). ", "known_errors": "Our lab check was on OH, water and small molecules on oxides, half of them on TiO₂. r²SCAN missed 14 measured shifts between two lines of one element in one sample by 0.30 eV on average, or 11% of their mean size (HSE06 by 0.31 eV and PBEsol by 0.29 eV), and by 1.1 at most, and had the right sign in 14 of the 14 of 0.2 eV or more. It missed 4 distances between lines of unlike elements by 0.34 eV on average, or 0.16% (HSE06 by 0.26 eV and PBEsol by 0.53 eV), and by 0.5 at most. That met our own marks. It had no case like this one, with such a species on this sort of substrate, so these values' errors may be larger. A transition metal's own line in a compound is less sure: r²SCAN missed 6 measured shifts of Ti, Cr, Fe and Co between gases by 0.45 eV on average, or 18% (HSE06 by 0.30 eV). The scale of Zr is set in a metallic crystal, and carries over to other materials less well. On such scales r²SCAN's binding energies of gases were off from measurements by -0.1 to +0.1 eV for Sn, -1.2 to -0.3 eV for Ti, -1.1 to -0.3 eV for Cr, +0.3 to +0.4 eV for Fe and +0.2 to +0.9 eV for Co (at most 0.3%), and no other element was tested. A distance between such a line and another element's has that error too, and shifts between like compounds should be surer. On the molecules by which we chose the PAW files, r²SCAN's shifts differed on average from those of all-electron PySCF, whose whole core relaxes, by 0.09 eV for Cl (3%; 7 molecules; 0.03 eV in the final-state part alone), 0.05 eV for Zr (2%; 4 molecules; 0.05 eV in the final-state part alone) and 0.03 eV for O (2%; 8 molecules; 0.05 eV in the final-state part alone). In tests on a few insulators and semiconductors, a line moved by 0.03 eV on average and 0.16 at most with the holes twice as far apart, at the same coverage (21 holes, in PBEsol); by 0.03 eV on average and 0.10 at most with a thicker slab (9 holes, in PBEsol); by 0.01 eV on average and 0.08 at most with a finer k-mesh (15 holes, in PBEsol); by 0.03 eV on average and 0.13 at most with a cutoff of 600 eV and exact projectors (9 holes, in r²SCAN). Between our thin slabs of one compound, the distance of the substrate's own lines from each other varies by up to about 0.4 eV (0.7 in SrTiO₃). No shift of a surface species from a free molecule was checked against measurements, and such a one also has the error of the face's vacuum level. The lines are for this coverage, and include the field of the species in the other cells. In three PBEsol tests outside metals, a quarter of the coverage moved a line by 0.14 to 0.37 eV, or 14 to 27% of the species' change to the vacuum level. A line also depends on its structure: bonds 0.02 Å shorter moved one molecule's Hf 4f by 0.22 eV.", "substrate": {"about": "Its own lines are of a hole on one atom near the clean slab's middle, which is only 5 Å under its outermost atoms, moved by their initial-state shifts to the mean of that element's atoms there.", "binding_energy_eV": {"Zr 3d5/2": {"r²SCAN": 186.1, "HSE06": 186.12, "PBEsol": 185.78}, "O 1s": {"r²SCAN": 534.66, "HSE06": 534.63, "PBEsol": 534.83}}, "standard_deviation_of_those_atoms'_levels_in_r²SCAN_eV": {"Zr": 0.05, "O": 0.22}, "electronic_permittivity_in_the_slab's_middle_in_r²SCAN": 4.9, "change_of_the_vacuum_level_from_the_clean_face's_in_r²SCAN_eV": 0.51}, "lines": [{"line": "Cl 2p3/2", "atom": "Cl1", "which_is": "Cl, bonded to Zr of the surface", "atoms_like_it_with_itself": 1, "bond_lengths_ang": {"surface Zr": [2.58]}, "height_over_the_clean_face's_outermost_heavy_atom_ang": 0.7, "binding_energy_eV": {"r²SCAN": 202.6, "HSE06": 202.58, "PBEsol": 202.69}, "shifts": [{"from": "free Cl2's Cl bonded to Cl", "eV": {"r²SCAN": -5.32, "HSE06": -5.31, "PBEsol": -5.22}, "initial-state_part_in_r²SCAN_eV": -3.06, "final-state_part_in_r²SCAN_eV": -2.26}], "in_r²SCAN": {"bader_charge_without_and_with_the_hole_e": [-0.7, 0.02], "species'_gain_of_bader_electrons_with_the_hole": 0.29, "correction_for_the_hole's_images_already_included_eV": 2.46}}, {"line": "Cl 2p3/2", "atom": "Cl2", "which_is": "Cl, bonded to O and Zr of the surface", "atoms_like_it_with_itself": 1, "bond_lengths_ang": {"surface O": [1.71], "surface Zr": [2.86]}, "hydrogen_bonds": ["accepted from O, 2.55 Å from the H"], "height_over_the_clean_face's_outermost_heavy_atom_ang": 1.2, "doubt": "Its energy was slow to settle, probably as electrons drifted into a level that the hole pulls down. So every functional's value may include some or all of that transfer, and a measured line may be split, or lie higher. ", "binding_energy_eV": {"r²SCAN": 205.6, "HSE06": 205.89, "PBEsol": 205.49}, "shifts": [{"from": "free Cl2's Cl bonded to Cl", "eV": {"r²SCAN": -2.32, "HSE06": -2.0, "PBEsol": -2.42}, "initial-state_part_in_r²SCAN_eV": -0.16, "final-state_part_in_r²SCAN_eV": -2.16}], "in_r²SCAN": {"bader_charge_without_and_with_the_hole_e": [0.14, 0.47], "species'_gain_of_bader_electrons_with_the_hole": 0.51, "correction_for_the_hole's_images_already_included_eV": 2.49}}, {"line": "Zr 3d5/2", "atom": "Zr3", "which_is": "surface Zr bonded to 6 O, and to Cl of the species", "atoms_like_it_with_itself": 1, "bond_lengths_ang": {"O": [2.01, 2.06, 2.09, 2.11, 2.2, 2.3], "species Cl": [2.86]}, "height_over_the_clean_face's_outermost_heavy_atom_ang": -1.6, "binding_energy_eV": {"r²SCAN": 185.81, "HSE06": 185.83, "PBEsol": 185.5}, "shifts": [{"from": "the substrate's own line", "eV": {"r²SCAN": -0.3, "HSE06": -0.3, "PBEsol": -0.28}, "initial-state_part_in_r²SCAN_eV": -0.38, "final-state_part_in_r²SCAN_eV": 0.08}], "in_r²SCAN": {"bader_charge_without_and_with_the_hole_e": [2.63, 2.68], "correction_for_the_hole's_images_already_included_eV": 2.2}}, {"line": "Zr 3d5/2", "atom": "Zr4", "which_is": "surface Zr bonded to 6 O, and to Cl of the species", "atoms_like_it_with_itself": 1, "bond_lengths_ang": {"O": [2.05, 2.13, 2.15, 2.19, 2.22, 2.26], "species Cl": [2.58]}, "height_over_the_clean_face's_outermost_heavy_atom_ang": -1.7, "binding_energy_eV": {"r²SCAN": 186.16, "HSE06": 186.17, "PBEsol": 185.84}, "shifts": [{"from": "the substrate's own line", "eV": {"r²SCAN": 0.05, "HSE06": 0.05, "PBEsol": 0.05}, "initial-state_part_in_r²SCAN_eV": 0.03, "final-state_part_in_r²SCAN_eV": 0.02}], "in_r²SCAN": {"bader_charge_without_and_with_the_hole_e": [2.62, 2.64], "correction_for_the_hole's_images_already_included_eV": 2.22}}, {"line": "O 1s", "atom": "O5", "which_is": "surface O bonded to H, and to Cl of the species", "atoms_like_it_with_itself": 1, "bond_lengths_ang": {"H": [1.0], "species Cl": [1.71]}, "hydrogen_bonds": ["donated to O, 1.71 Å from the H"], "height_over_the_clean_face's_outermost_heavy_atom_ang": 1.2, "doubt": "Its energy was slow to settle, probably as electrons drifted into a level that the hole pulls down. So every functional's value may include some or all of that transfer, and a measured line may be split, or lie higher. ", "binding_energy_eV": {"r²SCAN": 537.2, "HSE06": 537.39, "PBEsol": 537.06}, "shifts": [{"from": "the substrate's own line", "eV": {"r²SCAN": 2.54, "HSE06": 2.76, "PBEsol": 2.23}, "initial-state_part_in_r²SCAN_eV": 1.99, "final-state_part_in_r²SCAN_eV": 0.55}], "in_r²SCAN": {"bader_charge_without_and_with_the_hole_e": [-0.9, -0.61], "correction_for_the_hole's_images_already_included_eV": 2.49}}, {"line": "Zr 3d5/2", "atom": "Zr6", "which_is": "surface Zr bonded to 6 O", "atoms_like_it_with_itself": 1, "bond_lengths_ang": {"O": [1.98, 2.16, 2.17, 2.17, 2.19, 2.2]}, "height_over_the_clean_face's_outermost_heavy_atom_ang": -1.3, "binding_energy_eV": {"r²SCAN": 186.48, "HSE06": 186.54, "PBEsol": 186.15}, "shifts": [{"from": "the substrate's own line", "eV": {"r²SCAN": 0.38, "HSE06": 0.42, "PBEsol": 0.36}, "initial-state_part_in_r²SCAN_eV": 0.29, "final-state_part_in_r²SCAN_eV": 0.09}], "in_r²SCAN": {"bader_charge_without_and_with_the_hole_e": [2.66, 2.69], "correction_for_the_hole's_images_already_included_eV": 2.19}}], "agreement_of_the_functionals": {"shifts_whose_sign_they_agree_on": 5, "shifts_whose_sign_they_disagree_on": 0, "other_shifts_within_0.1_eV_of_zero_in_one_or_more": 1, "their_mean_span": "0.18 eV, or 10% of the shifts' mean size"}, "clean_face's_top_atoms'_binding_energies_in_r²SCAN_eV": ["O bonded to H and 2 Zr, 0.0 Å deep: 535.68", "O bonded to H and 2 Zr, 0.3 Å deep: 536.22", "Zr bonded to 7 O, 1.2 Å deep: 186.55", "O bonded to 3 Zr, 1.2 Å deep: 534.07", "Zr bonded to 6 O, 1.7 Å deep: 185.88", "O bonded to 4 Zr, 2.6 Å deep: 534.58", "Zr bonded to 7 O, 2.0 Å deep: 186.24", "O bonded to 3 Zr, 1.8 Å deep: 534.34", "O bonded to 3 Zr, 2.8 Å deep: 534.17"], "structure": {"about": "In Å, with z along the outward normal. The atoms with lines are numbered, and the rest of the species and the slab's nearest atoms follow.", "cell_ang": [[11.97, 0.0, 0.0], [-4.981, 11.115, 0.0], [0.0, 0.0, 22.0]], "atoms": ["Cl1 0.00 0.00 0.00", "Cl2 -2.85 0.80 0.45", "Zr3 -3.20 0.30 -2.34", "Zr4 -0.08 -0.90 -2.42", "O5 -4.46 1.38 0.53", "Zr6 2.97 0.58 -2.03", "H -4.40 2.32 0.19", "O 4.00 -0.11 -3.57", "O -3.27 -0.10 -4.31", "O -2.00 -1.52 -2.03", "O -3.58 2.31 -2.11", "O -1.23 0.91 -2.62", "O -4.47 -1.23 -1.63", "O 0.33 -2.89 -3.04", "O 1.20 0.66 -3.27", "O 2.00 -1.35 -1.79", "O 1.90 2.43 -1.62", "O 4.42 2.21 -1.90", "O 4.64 -0.41 -0.99", "O -0.47 -0.99 -4.65", "O -5.34 0.77 -3.04", "H -1.25 2.63 -0.34", "O -4.67 3.79 -0.63", "H 5.18 0.15 -0.44", "H -5.12 4.50 -0.16", "Zr -4.99 0.89 -5.15", "Zr 5.75 -1.22 -2.72", "O -1.10 3.31 -1.01", "Zr 0.65 -2.82 -5.16", "Zr 0.07 2.50 -2.67"]}, "run_times": ["the ground state of a slab in VASP, in PBEsol and then r²SCAN and then HSE06, with its answer to a field (128 atoms): 2,963 s on 16 vCPUs (AMD EPYC).", "a core hole of a slab in VASP, in PBEsol and then r²SCAN and then HSE06, 6 runs (128 atoms): 1,443 to 2,850 s each on 16 vCPUs (AMD EPYC, Intel Xeon)."]}